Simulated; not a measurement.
{"formula": "BaMoCl6", "space_group": "R-3", "property": "refractive index and optical absorption", "method": {"name": "r²SCAN+U+rVV10 by independent particles, moved to HSE06's gap, without excitons, local fields, phonons or spin–orbit coupling", "program": "dft", "known_error": "We have no test on magnets, and in our tests on 54 other crystals with direct gaps over 1.2 eV, it missed the refractive index measured below the gap by 3% on average."}, "notes": ["In a magnet one shift for all transitions is crude, and those within an ion's own shell, which colour many such crystals, are missing.", "The onsets share the error of HSE06's gap. In our one test on a magnet of a 4d or 5d metal HSE06's gap was about 2 eV wider than the measured one, and in 44 magnetic insulators of 3d metals it missed by 0.7 eV on average.", "Coordinates of k are in the reciprocal axes of the conventional cell.", "The remaining notes are on the crystal's structure and ground state.", "r²SCAN+U+rVV10 can choose the wrong magnetic order, or give one to a crystal that really has none."], "caution": "Some of these results are doubtful; see the notes after them.", "structure": {"cell": {"a": 6.554, "c": 18.156}, "sites": [["Ba", "3a", 0, 0, 0], ["Mo", "3b", 0, 0, 0.5], ["Cl", "18f", 0.0067, 0.4055, 0.091]], "relaxed_in": "r²SCAN+U+rVV10 (U = 2.7 eV on Mo)", "starting_structure": "a calculated one from the Alexandria database"}, "values": {"refractive_index_at_long_wavelengths": 2.01, "electronic_permittivity": 4.05, "refractive_index_at_589_nm": 2.14, "refractive_index_at_589_nm_by_polarisation": {"across c": 2.08, "along c": 2.25}, "birefringence_at_long_wavelengths": 0.003, "birefringence_at_589_nm": 0.171, "abbe_number": null, "onset_of_direct_absorption_at_1_per_μm_eV": 1.61, "onset_above_band_gap_eV": 0.35, "onset_of_direct_absorption_at_10_per_μm_eV": 2.56, "direct_absorption_at_589_nm_per_μm": 0.3, "efficiency_of_an_ideal_solar_cell_0.5_μm_thick_by_direct_absorption_percent": 19.8}, "ground_state": {"method": "r²SCAN+U+rVV10", "program": "dft", "energy_above_hull_meV_per_atom": 48, "magnetic_order": "ferromagnetic"}, "notes_on_the_results": {"notes": ["Every transition is moved up by 0.33 eV, which makes the least direct gap 1.61 eV, as in HSE06. The band gap in HSE06 is 1.26 eV, and without phonons nothing is absorbed between the two.", "The transition across r²SCAN+U+rVV10's least direct gap, at the zone-boundary point k = (0.5, 0, 0.5), is forbidden or nearly so: its Kane energy 2|p|²/m is under 0.01 eV. No transition at that point up to 3.0 eV higher has a mean Kane energy of 1 eV.", "The polarisations' onsets lie close together: their spread, from where one reaches 1 per μm to where all do, is 0.02 eV.", "Up to 9 eV, the mean ε₂, smoothed by 0.1 eV, has 7 peaks, of which the lowest in energy and the most prominent are 1.1 at 1.8 eV, 1.5 at 2.6 eV, 3.2 at 5.7 eV and 3.7 at 6.8 eV.", "Light of 589 nm lies above the direct gap, so the index there is the real part of a complex one, which we haven't tested and which can change fast with the wavelength. The mean index rises by 0.1836 from 656 to 486 nm, for an Abbe number of 6.3, which doesn't count, since the crystal absorbs at or near those wavelengths.", "Sunlight (AM1.5G) offers 37.1 mA/cm² above the band gap of 1.26 eV, of which a film 500 nm thick on a mirror, with no reflection at its front, absorbs 22.6 by direct transitions. With only the radiative loss of a perfect absorber with that gap, a film's efficiency would be 19.8%. With so indirect a gap a real film also absorbs with a phonon's help, as silicon does, and could be far more efficient.", "The remaining notes are on the crystal's structure and ground state.", "The gap in r²SCAN+U+rVV10 may be too narrow, but a U on Mo or W can also open a gap in a crystal that is really a metal."]}, "run_times": {"this_property": ["HSE06 single point with band energies, 2 runs (8 atoms, 50 k-points, bands at 2 k-points, spin-polarised): 22 to 26 s each on 16 vCPUs (Intel Xeon).", "PBEsol+U single point, 2 runs (8 atoms, 16 k-points, spin-polarised): 5 to 6 s each on 4 vCPUs (Intel Xeon).", "PBEsol+U search for the lowest filling of the orbitals (8 atoms, 16 k-points, spin-polarised, light settings): 32 s on 4 vCPUs (Intel Xeon).", "r²SCAN+U+rVV10 single point with independent-particle optics (8 atoms, 200 k-points, 85 bands, k·p interpolation between the k-points, spin-polarised): 28 s on 16 vCPUs (Intel Xeon).", "r²SCAN+U+rVV10 single point with independent-particle optics (8 atoms, 200 k-points, 1 k-point for the optics, 23 empty bands, spin-polarised): 30 s on 16 vCPUs (Intel Xeon).", "Together these used 31 vCPU-minutes."]}}